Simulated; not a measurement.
{"formula": "Ag3PS4", "space_group": "Pmn2_1", "property": "core-level binding energy in X-ray photoemission", "of": {"line": "Ag 3d5/2"}, "method": {"name": "HSE06 without the valence electrons' spin–orbit coupling, with a core electron taken out of one atom in a supercell of 32 atoms, and the valence electrons relaxed (ΔSCF)", "program": "dft", "known_error": "In our tests without moments, this calculation in HSE06 put 15 measured lines of elements past Ti too low by 0.4 to 2.8 eV, so only differences between one element's crystals should be set against measurements."}, "notes": ["The hole leaves the supercell charged. The DFT code adds 0.37 eV for its periodic images, with the electrons' permittivity of 6.4 to 6.6 that it gives in r²SCAN.", "Counted from the valence band's top, an energy tells as much of that top as of the atom's charge, and a spectrum that is counted from the Fermi level would lie higher.", "The sites of Ag are numbered as the structure lists them, and a value without a site is the mean over its atoms.", "The energies are the calculation's own, with no measured line to set their scale. In the supercell, the DFT code's search for a lower state of the electrons was off. Satellites, vibrations and surfaces are left out.", "The remaining notes are on the crystal's structure and ground state.", "r²SCAN puts Cu's and Ag's filled d levels too high, so such a compound's gap is typically 0.6 to 1.1 eV too narrow, and can close."], "values": {"binding_energy_from_the_valence_band_top_eV": 365.18, "binding_energy_from_the_valence_band_top_by_site_eV": {"Ag1": 365.19, "Ag2": 365.17}, "counted_from": "the valence band's top"}, "structure": {"cell": {"a": 7.638, "b": 6.907, "c": 6.51}, "sites": [["Ag", "2a", 0, 0.1479, 0], ["Ag", "4b", 0.2234, 0.2996, 0.4452], ["P", "2a", 0, 0.8054, 0.4688], ["S", "2a", 0, 0.0763, 0.6011], ["S", "2a", 0, 0.8084, 0.1543], ["S", "4b", 0.2202, 0.6568, 0.567]], "relaxed_in": "r²SCAN", "starting_structure": "a measured one from the Crystallography Open Database"}, "ground_state": {"method": "r²SCAN", "program": "dft", "energy_above_hull_meV_per_atom": 0, "magnetic_order": "none"}, "notes_on_the_results": {"notes": ["The same calculation in plain r²SCAN gives a mean of 367.88 eV. Part of that difference is the core's own, and alike in all of the element's crystals."]}, "run_times": {"this_property": ["HSE06 single point (16 atoms, 32 k-points): 76 s on 16 vCPUs (AMD EPYC).", "r²SCAN DFPT permittivity and Born charges with their ground state (16 atoms, 54 k-points, 360-point k-mesh for the field's response in a reduced basis): 10 min on 16 vCPUs (Intel Xeon).", "pydefect, image-charge correction: 2 s on 4 vCPUs (AMD EPYC).", "HSE06 ΔSCF core-level binding energy from a ground state and a spin-polarised core-hole run, 2 runs (32 atoms, 16 k-points): 14 min each on 32 vCPUs (AMD EPYC).", "r²SCAN single point (16 atoms, 32 k-points): 7 s on 4 vCPUs (AMD EPYC).", "r²SCAN ΔSCF core-level binding energy from a ground state and a spin-polarised core-hole run, 2 runs (32 atoms, 16 k-points): 31 to 37 s each on 16 vCPUs (AMD EPYC).", "Together these used 18 vCPU-hours."]}}